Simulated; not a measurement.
{"formula": "Zr6PtIn", "space_group": "Pm-3", "property": "magnetic moments under pressure", "method": {"name": "r²SCAN, from cells of slightly less and more volume with the shape and atoms relaxed, at 0 K", "program": "dft", "known_error": "In our tests of r²SCAN on three strongly magnetic metals, the net moment's fall with pressure was within 12% of the measured one in two of them, but three times too small in YFe₂, and in 29 crystals whose d ln m/d ln V was 1 or more, another meta-GGA found no magnetic order in half, and typically differed by a factor of two in the rest."}, "notes": ["The values leave out spin–orbit coupling."], "caution": "The crystal's structure or ground state is in some doubt; see the notes after the results.", "structure": {"cell": {"a": 5.533}, "sites": [["Zr", "6f", 0.2422, 0, 0.5], ["Pt", "1a", 0, 0, 0], ["In", "1b", 0.5, 0.5, 0.5]], "relaxed_in": "r²SCAN", "starting_structure": "a calculated one from the Alexandria database"}, "values": {"log_moment_slope_with_log_volume": null, "hydrostatic_bulk_modulus_GPa": 117}, "ground_state": {"method": "r²SCAN", "program": "dft", "energy_above_hull_meV_per_atom": 32, "magnetic_order": "ferromagnetic", "kind_of_order_is_decided_in_this_method": false}, "notes_on_the_results": {"notes": ["With 2% less and more volume (steps of 0.02 in ln V), and the shape and atoms relaxed, in the same magnetic order, the pressure changes by +2.43 and −2.25 GPa, which is a bulk modulus of 117 GPa.", "The moments are too weak for a slope, at 0.047 μB per atom. From the squeezed cell to the stretched one, the integral of the spin density's size is 0.042, 0.047 and 0.048 μB per atom.", "The remaining notes are on the crystal's structure and ground state.", "DFT often gives a metal weak moments that the real one lacks, so this one's may not be real."]}, "run_times": {"this_property": ["r²SCAN relaxation in a fixed cell, 3 runs (8 atoms, 9×9×9 k-mesh, spin-polarised, 3 steps): 19 to 22 s each on 16 vCPUs (AMD EPYC), summing to 63 s."]}}